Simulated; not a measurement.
{"formula": "Si3N4", "space_group": "P31c", "property": "electric field gradients and quadrupole couplings", "method": {"name": "r²SCAN", "program": "dft", "known_error": "In our tests on 74 crystals, 83 quadrupole couplings of various elements lay typically 10% from the measured ones, and within 25% four times in five, though small ones can be far off."}, "notes": ["The gradients are for atoms at rest. Vzz is the tensor's principal value of largest size. A coupling is the size of eQVzz/h, for the isotope's tabulated quadrupole moment Q (Stone, IAEA, INDC(NDS)-0833, 2021). A site's number counts its element's sites in the structure's order.", "The remaining notes are on the crystal's structure and ground state.", "The gap in r²SCAN is typically 20 to 30% too narrow, by our tests."], "caution": "Some of these results are doubtful; see the notes after them.", "structure": {"cell": {"a": 7.752, "c": 5.619}, "sites": [["Si", "6c", 0.082, 0.5125, 0], ["Si", "6c", 0.0863, 0.8328, 0.2922], ["N", "2a", 0, 0, 0.2928], ["N", "2b", "1/3", "2/3", 0.9445], ["N", "6c", 0.0034, 0.6852, 0.0386], ["N", "6c", 0.0455, 0.3902, 0.2727]], "relaxed_in": "r²SCAN", "starting_structure": "a calculated one from the Materials Project"}, "values": {"sites": {"Si1": {"Vzz_1e21_V_per_m2": -1.56, "asymmetry": 0.91}, "Si2": {"Vzz_1e21_V_per_m2": 0.9, "asymmetry": 0.71}, "N1": {"Vzz_1e21_V_per_m2": -5.58, "asymmetry": 0.0, "Vzz_axis": "along c", "isotope": "14N", "quadrupole_coupling_size_MHz": 2.76, "highest_NQR_line_MHz": 2.07}, "N2": {"Vzz_1e21_V_per_m2": -3.72, "asymmetry": 0.0, "Vzz_axis": "along c", "isotope": "14N", "quadrupole_coupling_size_MHz": 1.84, "highest_NQR_line_MHz": 1.38}, "N3": {"Vzz_1e21_V_per_m2": -4.4, "asymmetry": 0.12, "Vzz_axis": "at 85° to its shortest bond (to Si)", "isotope": "14N", "quadrupole_coupling_size_MHz": 2.18, "highest_NQR_line_MHz": 1.7}, "N4": {"Vzz_1e21_V_per_m2": -4.5, "asymmetry": 0.12, "Vzz_axis": "at 85° to its shortest bond (to Si)", "isotope": "14N", "quadrupole_coupling_size_MHz": 2.23, "highest_NQR_line_MHz": 1.73}}}, "ground_state": {"method": "r²SCAN", "program": "dft", "energy_above_hull_meV_per_atom": 0, "magnetic_order": "none"}, "notes_on_the_results": {"notes": ["By Löwdin's projections, N1's p orbital along the axis of Vzz holds 1.71 electrons, and the two across it 1.46 each on average; N3's p orbital along the axis of Vzz holds 1.70 electrons, and the two across it 1.47 each on average; N4's p orbital along the axis of Vzz holds 1.70 electrons, and the two across it 1.46 each on average. These counts move charge from anions to cations, so they compare only between sites with like neighbours, and to about 0.03 electron. They can explain a change of tens of percent in a gradient, but no smaller one.", "Where the asymmetry is near 1, Vzz's sign and axis say little."]}, "run_times": {"this_property": ["r²SCAN single point with electric field gradients (28 atoms, 175 k-points): 5 s on 16 vCPUs (AMD EPYC).", "r²SCAN single point (28 atoms, 175 k-points): 14 s on 16 vCPUs (Intel Xeon).", "Together these used 5.1 vCPU-minutes."]}}